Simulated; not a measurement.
{"formula": "YMg11Ni", "space_group": "C2/m", "property": "electric field gradients and quadrupole couplings", "method": {"name": "r²SCAN", "program": "our DFT code", "known_error": "In our tests on 74 crystals, 83 quadrupole couplings of various elements lay typically 10% from the measured ones, and within 25% four times in five, though small ones can be far off."}, "notes": ["The gradients are for atoms at rest. Vzz is the tensor's principal value of largest size. A coupling is the size of eQVzz/h, for the isotope's tabulated quadrupole moment Q (Stone, IAEA, INDC(NDS)-0833, 2021). A site's number counts its element's sites in the structure's order.", "The gradient at Ni is less sure than the known error says. In our repeats of gradients over 0.3 × 10²¹ V/m² that passed our other checks, our DFT code's and VASP's sizes differed by over a quarter at 17 of 48 sites of Ni and 12 of 44 of Ir, against 4% of all others."], "caution": "Some of these results are doubtful; see the notes after them.", "structure": {"cell": {"a": 5.662, "b": 14.233, "c": 7.548, "beta": 110.91}, "sites": [["Y", "2a", 0, 0, 0], ["Mg", "2c", 0, 0, 0.5], ["Mg", "4e", 0.25, 0.25, 0], ["Mg", "8j", 0.094, 0.3986, 0.2203], ["Mg", "8j", 0.1929, 0.167, 0.3607], ["Ni", "2d", 0, 0.5, 0.5]], "relaxed_in": "r²SCAN", "starting_structure": "a calculated one from the Alexandria database"}, "values": {"sites": {"Y": {"Vzz_1e21_V_per_m2": -0.74, "asymmetry": 0.63}, "Mg1": {"Vzz_1e21_V_per_m2": -1.2, "asymmetry": 0.52, "Vzz_axis": "towards a neighbouring Ni", "isotope": "25Mg", "quadrupole_coupling_size_MHz": 5.77, "highest_NQR_line_MHz": 1.65}, "Mg2": {"Vzz_1e21_V_per_m2": 0.7, "asymmetry": 0.54, "Vzz_axis": "at 85° to its shortest bond (to Mg)", "isotope": "25Mg", "quadrupole_coupling_size_MHz": 3.38, "highest_NQR_line_MHz": 0.964}, "Mg3": {"Vzz_1e21_V_per_m2": -0.86, "asymmetry": 0.99, "isotope": "25Mg", "quadrupole_coupling_size_MHz": 4.13, "highest_NQR_line_MHz": 1.09}, "Mg4": {"Vzz_1e21_V_per_m2": -0.54, "asymmetry": 0.81, "Vzz_axis": "at 14° to its shortest bond (to Ni)", "isotope": "25Mg", "quadrupole_coupling_size_MHz": 2.58, "highest_NQR_line_MHz": 0.703}, "Ni": {"Vzz_1e21_V_per_m2": -0.66, "asymmetry": 0.71, "isotope": "61Ni", "quadrupole_coupling_size_MHz": 2.59, "highest_NQR_line_MHz": 1.4}}}, "ground_state": {"method": "r²SCAN", "program": "our DFT code", "energy_above_hull_meV_per_atom": 36, "magnetic_order": "none"}, "notes_on_the_results": {"notes": ["At Y and Ni, a coarser mesh of k-points may change the gradient by up to a quarter, or by 0.04 × 10²¹ V/m² where it is small.", "Where the asymmetry is near 1, Vzz's sign and axis say little."]}, "run_times": {"this_property": ["Our DFT code, r²SCAN single point with electric field gradients, 2 runs (13 atoms): 20 s (375 k-points) and 29 s (756 k-points) on 16 vCPUs (AMD EPYC)."]}}